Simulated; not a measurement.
{"formula": "Ho4O4(BO3)Cl", "space_group": "P2_1/c", "property": "relaxed structure and formation energy", "method": {"name": "r²SCAN", "program": "our DFT code", "known_error": "On compounds of trivalent lanthanides with 4f in the core in our tests, it missed measured volumes by 1.5% and five formation enthalpies by 0.1 eV per atom on average. Its competing phases and elements may have used any of our builds. Put on one zero, their energies agreed within 0.13 meV per atom in nine of ten, but about one magnetic run in fifty ended in another state."}, "notes": ["A learned potential took the relaxation's first steps, and DFT finished it. No distortion of lower symmetry was looked for, except any that an order of spins or orbitals brings, so the crystal may be unstable against one.", "The hull is built from a list of measured and predicted phases of these elements, in the same method. Most of those were relaxed by a learned potential and then loosely by DFT, which in a few left the potential's cell as it was.", "A label such as Ho1 counts that element's sites, in the structure's order.", "Our list of phases has no other structure of this formula, so none was compared.", "Ho is calculated as trivalent, with its 4f electrons held in the core, so their moment and levels are left out. Its PAW file is pslibrary's, regenerated with an added f projector that was set by agreement with VASP.", "Holding 4f in the core leaves false steps in formation energy from one lanthanide to the next. In our tests against measurement, and relative to La₂O₃, the sesquioxides in plain r²SCAN are bound too weakly by 0.4 eV for each Pr, 0.25 for Nd and 0.1 for Sm, and too strongly by up to 0.1 for Tb to Er and 0.2 for Tm. Gd's and Lu's, with 4f in the valence, are 0.15 and 0.2 too weak on that scale. The steps are smaller in alloys. The energy above the hull mostly cancels these steps. A frozen 4f shell overstates the lanthanides' contraction. In our r²SCAN tests against measured cells, insulators' volumes were typically 2% too large with Pr or Nd and 1 to 2% too small with Dy to Tm, against 0.5% too large with Y, La or Lu.", "The gap in r²SCAN is usually too narrow, but the 4f levels that are left out, above all Pr's and Tb's, can really lie inside a wide gap, and make the real one narrower still."], "structure": {"cell": {"a": 8.517, "b": 7.958, "c": 12.129, "beta": 119.74}, "sites": [["Ho", "4e", 0.0701, 0.14, 0.4197], ["Ho", "4e", 0.0742, 0.6172, 0.4079], ["Ho", "4e", 0.2967, 0.124, 0.7785], ["Ho", "4e", 0.319, 0.6141, 0.7795], ["B", "4e", 0.369, 0.1317, 0.0864], ["O", "4e", 0.0395, 0.1222, 0.5971], ["O", "4e", 0.075, 0.6209, 0.5928], ["O", "4e", 0.1802, 0.1176, 0.2827], ["O", "4e", 0.1891, 0.6377, 0.2731], ["O", "4e", 0.273, 0.1096, 0.957], ["O", "4e", 0.384, 0.2086, 0.6329], ["O", "4e", 0.4385, 0.5015, 0.6671], ["Cl", "4e", 0.383, 0.6534, 0.0318]], "relaxed_in": "r²SCAN", "before_relaxation": {"source": "a calculated one from the Materials Project", "space_group": "P2_1/c", "cell": {"a": 8.596, "b": 8.037, "c": 12.247, "beta": 120.01}, "sites": [["Ho", "4e", 0.0697, 0.1383, 0.4189], ["Ho", "4e", 0.0757, 0.6175, 0.4093], ["Ho", "4e", 0.2978, 0.1255, 0.779], ["Ho", "4e", 0.3172, 0.6147, 0.7788], ["B", "4e", 0.3694, 0.1302, 0.0861], ["O", "4e", 0.0412, 0.1225, 0.5969], ["O", "4e", 0.0722, 0.6219, 0.5926], ["O", "4e", 0.1791, 0.1169, 0.2823], ["O", "4e", 0.1907, 0.6367, 0.2746], ["O", "4e", 0.2743, 0.1114, 0.9566], ["O", "4e", 0.3874, 0.2116, 0.6355], ["O", "4e", 0.4352, 0.5058, 0.6647], ["Cl", "4e", 0.3813, 0.648, 0.0322]]}}, "values": {"formation_energy_eV_per_atom": -3.644, "energy_above_hull_meV_per_atom": 0, "band_gap_eV": 5.39, "gap_is_direct": false, "least_direct_gap_eV": 5.43, "density_g_per_cm3": 7.61, "volume_Å3_per_atom": 13.73, "magnetic_order_without_4f_moments": "none", "dimensions_of_bonding": 3, "is_polar": false, "nearest_neighbours_Å": {"B–O": 1.36, "Ho–O": 2.19, "Ho–Cl": 2.85}, "neighbours": {"Ho1": "7 O at 2.23 to 2.70 Å and 1 Cl at 3.29 Å [distorted HoO₇Cl cube]", "Ho2 and Ho3": "6 O at 2.20 to 2.34 Å and 1 Cl at 2.93 to 3.11 Å", "Ho4": "5 O at 2.19 to 2.33 Å and 2 Cl at 2.85 and 3.23 Å [1 more Cl at 3.79 Å]", "B": "3 O (1 at 1.36 and 2 at 1.37 Å)", "O1, O2 and O3": "4 Ho at 2.19 to 2.30 Å", "O4": "4 Ho at 2.25 to 2.29 Å", "O5": "1 B at 1.37 Å and 3 Ho (1 at 2.27, 1 at 2.34 and 1 at 2.53 Å)", "O6": "1 B at 1.37 Å and 3 Ho (2 at 2.33 and 1 at 2.70 Å)", "O7": "1 B at 1.36 Å and 2 Ho at 2.23 and 2.25 Å", "Cl": "5 Ho at 2.85 to 3.29 Å"}, "shortest_distances_of_other_pairs_Å": {"Ho–B": 2.96, "Ho–Ho": 3.49}, "lowest_mixture_of_other_formulas": [{"formula": "Ho2O3", "space_group": "Ia-3", "share_of_atoms": 0.385, "formation_energy_eV_per_atom": -3.946, "structure_is_from": "the Materials Project"}, {"formula": "HoBO3", "space_group": "Cmcm", "share_of_atoms": 0.385, "formation_energy_eV_per_atom": -3.413, "structure_is_from": "the Materials Project"}, {"formula": "HoOCl", "space_group": "R-3m", "share_of_atoms": 0.231, "formation_energy_eV_per_atom": -3.492, "structure_is_by_analogy": true}], "energy_above_that_mixture_meV_per_atom": -8}, "notes_on_the_results": {"notes": ["Through its 5 to 7 O and 1 to 2 Cl, each Ho shares edges with 7 to 11 Ho and 0 to 1 B, and corners with 1 to 4 Ho and 0 to 3 B. Through its 3 O, B shares an edge with 1 Ho, and corners with 6 Ho.", "The formation energy is relative to hcp Ho (taken without spin, though weak 5d moments would lower that metal by about 20 meV per atom in r²SCAN with 4f frozen), α-rhombohedral B, O₂ molecules and Cl₂ molecules.", "The relaxed crystal is itself among the listed phases, one from the Materials Project, and the Materials Project or the COD lists a sample in its space group.", "No moments survive from a start with parallel spins.", "The band gap is indirect, from Γ to a point near k = (0.42, 0, −0.53). The least direct gap lies at Γ. Here k is in the reciprocal axes of the conventional cell."]}, "run_times": {"relaxation_and_ground_state": ["The learned potential PET-OMat, first guess at the structure, which DFT may not use (52 atoms): 11 s on 4 vCPUs (AMD EPYC).", "Our DFT code, r²SCAN single point, 2 runs (52 atoms): 19 s (18 k-points, spin-polarised) and 25 s (60 k-points) on 16 vCPUs (AMD EPYC).", "Our DFT code, r²SCAN relaxation (52 atoms, 18 k-points, 6 steps): 19 s on 16 vCPUs (AMD EPYC).", "Our DFT code, r²SCAN single point with band energies, 2 runs (52 atoms, 18 k-points): 18 s (bands at 10 k-points) and 54 s (bands at 60 k-points) on 16 vCPUs (AMD EPYC).", "Together these used 37 vCPU-minutes."]}}